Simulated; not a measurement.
{"layers_of": "NH", "formula": "HN", "series": "Only the coverage changes.", "face": "NbSi₂(10-12)", "about": "Part of a network of reactions for the thermal atomic layer deposition of NbSi2 on itself. The slab was cut from the crystal at rev-vdW-DF2's lattice (a = 4.810, c = 6.607 Å), and is 7.6 Å thick, with its lowest 52% of atoms held and Si outermost. In rev-vdW-DF2 it had the lowest surface energy, by only 1 to 3%, of 24 endings of 6 low-index faces that aren't polar, each in its smallest cell, at chemical potentials midway between those of the film's equilibria with its two neighbouring solids. In rev-vdW-DF2's tests of this slab with Cl, CO and an adatom, a finer k-mesh than the energies' moved an energy of adsorption by up to 0.006 eV (0.5%), a wider cell (where the site was the same) by 0.01 eV (1.0%), and more held layers by 0.03 eV (2.5%), where the percentages are of those energies' mean size.", "method": "Plane-wave PAW DFT in our DFT code. rev-vdW-DF2 made the structures and vibrations, from starts that learned potentials proposed, and r²SCAN+rVV10, optB88-vdW and RPBE are single points on those structures. optB88-vdW is close kin to rev-vdW-DF2, so their agreement shows little. RPBE has no dispersion, so it binds large fragments too weakly, to the slab and to each other. A star marks what is adsorbed. Energies are electronic, with no zero-point energy unless they say so. PET-MAD ran with D3 dispersion. The slab is Nb27Si60, with its lowest 45 atoms held, in a cell of 1.53 nm² by 25 Å, with a dipole correction. Its k-mesh is 2×2 shifted for structures and 3×3 shifted for energies, which are extrapolated from a Gaussian smearing of 0.2 eV. Each energy had a search for lower electronic states. rev-vdW-DF2's also tested for a magnet, and the other methods have spin only where it found one. Each layer is the lowest that was found with every copy whole and touching the slab, and with no atom of the slab over about 1.8 Å from its site. It has to repeat with the cell, so an order that doesn't fit is missed. Copies may not come within bonding distance, of about 1.25 single bonds, except by metal, Si or B atoms, or as bare P. Nothing here tests a layer against breaking up, or against a compound of the film.", "known_errors": ["Against 9 binding energies of H, O and small molecules on Ru, Rh and Ir, derived from measurements, the mean absolute error was 0.33 eV (29% of the mean size) in rev-vdW-DF2, 0.49 (43%) in r²SCAN+rVV10, 0.33 (29%) in optB88-vdW and 0.29 (25%) in RPBE. In rev-vdW-DF2, all of them were too strong. RPBE's error is mostly that of NH₃ and two alkanes, which it binds too weakly or not at all. In rev-vdW-DF2, 7 differences between them of over 0.2 eV (0.61 on average) were 25% off, and 100% had the right sign. So rev-vdW-DF2 missed our pass mark (0.2 eV and 25%, with differences under 50% off and 85% right in sign). Trends between faces are barely tested. No measured case had a halogen, a precursor or a large ligand, or was on Mo or a compound.", "Against the 7 densest layers seen in vacuum on Ru and Rh, the mean absolute error was 0.10 of a layer (17% of the mean size) in rev-vdW-DF2, 0.14 (23%) in r²SCAN+rVV10, 0.10 (17%) in optB88-vdW and 0.08 (14%) in RPBE. Ours end where one more molecule binds by under 30 kT, partly at assumed temperatures, and Cl's and Br's were 56% and 31% too dense in rev-vdW-DF2, though slow sticking may limit the measured ones. Against 2 measured falls of binding with coverage on Ru, the mean absolute error was 0.18 eV (41% of the mean size) in rev-vdW-DF2, 0.15 (34%) in r²SCAN+rVV10, 0.18 (40%) in optB88-vdW and 0.07 (16%) in RPBE. So rev-vdW-DF2 met our pass mark (20% in the layers, and 0.2 eV and 50% in the falls). No measured case was of a large ligand, or on Mo or a compound.", "For 42 random fragments and faces, a search twice as long from another seed differed by 0.010 eV a copy on average over 216 counts (4% of their mean change with coverage), and 0.24 at worst, where no atom of the slab had moved by over 0.8 Å. Where one had, it was 0.037 eV a copy on average over 69 counts (11% of their mean change with coverage), and 0.23 at worst.", "In 54 random cases with no spin in the narrower cells, VASP's r²SCAN+rVV10 gave the changes in a copy's mean energy with coverage within 0.011 eV of this program's on average (2.4% of their mean size), and 0.05 eV at worst."], "search": "At each count the learned potential PET-MAD began 64 to 112 relaxations, of ordered and random arrangements and of changes to the lowest. Another learned potential also ranked the lowest, with short anneals. DFT relaxed up to 4 of each count, and a lower one may exist.", "reaction": "NH3(g) → NH* + H2(g)", "how_to_read": "A further copy's energy is the mean for those added since the row before. Structures have z from the clean slab's highest atom. Distances between copies leave out H. Only the last listed copy vibrates, with everything else still, and it needn't be a typical one.", "clean_face_in_rev-vdW-DF2": {"sides_Å": [[14.34, 0.0], [-4.66, 10.7]], "repeats_of_its_smallest_cell": 3, "work_function_eV": 4.98, "highest_atoms_Å": "Si 5.95 6.00 -2.35; Si 2.73 2.43 -2.35; Si 9.18 9.56 -2.35; Si 8.94 4.89 -1.90; Si 5.71 1.33 -1.90; Si -2.18 8.46 -1.90; Si 10.46 1.90 -1.39; Si 2.58 9.04 -1.39; Si -0.65 5.47 -1.39; Nb 6.76 8.52 -1.57; Nb 3.54 4.95 -1.57; Nb 0.31 1.38 -1.57; Nb 6.58 3.77 -1.20; Nb 3.36 0.20 -1.20; Nb 9.81 7.34 -1.20; Nb 7.97 0.89 -0.74; Nb 0.08 8.02 -0.74; Nb 11.19 4.45 -0.74; Si 12.27 0.23 -0.66; Si 4.38 7.36 -0.66; Si 1.15 3.80 -0.66; Si 7.43 6.20 -0.40; Si 4.20 2.64 -0.40; Si -3.68 9.77 -0.40; Si 4.93 9.74 -0.03; Si 1.70 6.17 -0.03; Si 12.81 2.60 -0.03; Si 8.92 3.30 0.00; Si 1.03 10.43 0.00; Si -2.19 6.86 0.00"}, "layers": [{"copies": 1, "per_nm²": 0.7, "each_further_copy_eV": {"rev-vdW-DF2": -1.03, "r²SCAN+rVV10": -1.01, "optB88-vdW": -1.13, "RPBE": -0.51, "range": "0.62 eV, 67% of their mean size (0.12 eV without RPBE)", "signs": "agree"}, "in_rev-vdW-DF2": {"copies_by_their_bonds": {"N to 2 Nb and 1 Si": 1}, "bonds_to_the_slab_Å": {"N–Nb": "2.17 to 2.27", "N–Si": "1.79"}, "mean_bader_charge_e": -1.26, "work_function_eV": 4.81, "largest_move_of_a_slab_atom_Å": 0.77, "the_last_copy's_wavenumbers_cm-1": "327 414 557 654 899 3392", "structure_Å": "N 7.96 7.37 0.05; H 8.01 7.85 0.96"}}, {"copies": 3, "per_nm²": 2.0, "mean_of_all_copies_eV": {"rev-vdW-DF2": -0.99, "r²SCAN+rVV10": -1.02, "optB88-vdW": -1.07, "RPBE": -0.47}, "in_rev-vdW-DF2": {"copies_by_their_bonds": {"N to 1 Nb and 2 Si": 2, "N to 2 Nb and 1 Si": 1}, "bonds_to_the_slab_Å": {"N–Nb": "2.17 to 2.33", "N–Si": "1.79 to 1.87"}, "to_the_nearest_other_copy_Å": "2.95 to 4.88", "mean_bader_charge_e": -1.39, "work_function_eV": 4.44, "largest_move_of_a_slab_atom_Å": 0.84, "the_last_copy_is_bonded": "N to 2 Nb and 1 Si", "the_last_copy's_wavenumbers_cm-1": "342 415 561 689 888 3357", "structure_Å": "N 0.46 2.89 0.22; H 0.90 2.56 1.08; N 6.82 10.01 0.21; H 7.24 9.72 1.10; N 7.96 7.29 0.01; H 8.03 7.74 0.94"}}, {"copies": 6, "per_nm²": 3.9, "mean_of_all_copies_eV": {"rev-vdW-DF2": -0.88, "r²SCAN+rVV10": -0.9, "optB88-vdW": -0.96, "RPBE": -0.35}, "in_rev-vdW-DF2": {"copies_by_their_bonds": {"N to 1 Nb and 2 Si": 4, "N to 2 Nb and 1 Si": 2}, "bonds_to_the_slab_Å": {"N–Nb": "2.10 to 2.36", "N–Si": "1.76 to 1.86"}, "to_the_nearest_other_copy_Å": "2.58 to 4.77", "mean_bader_charge_e": -1.41, "work_function_eV": 3.92, "largest_move_of_a_slab_atom_Å": 0.84, "the_last_copy_is_bonded": "N to 2 Nb and 1 Si", "the_last_copy's_wavenumbers_cm-1": "341 430 615 719 920 3316", "structure_Å": "N 11.00 6.16 0.56; H 10.47 6.06 1.43; N 6.89 10.03 0.22; H 7.28 9.78 1.14; N -3.73 8.70 0.71; H -4.21 8.73 1.61; N 0.40 2.87 0.22; H 0.86 2.51 1.06; N 3.61 6.39 0.26; H 4.05 6.01 1.11; N 8.03 7.29 0.06; H 8.04 7.74 0.99"}}, {"copies": 9, "per_nm²": 5.9, "mean_of_all_copies_eV": {"rev-vdW-DF2": -0.73, "r²SCAN+rVV10": -0.74, "optB88-vdW": -0.81, "RPBE": -0.21}, "in_rev-vdW-DF2": {"copies_by_their_bonds": {"N to 2 Nb and 1 Si": 4, "N to 1 Nb and 2 Si": 4, "N to 1 Nb and 1 Si": 1}, "bonds_to_the_slab_Å": {"N–Nb": "2.11 to 2.37", "N–Si": "1.70 to 1.86"}, "to_the_nearest_other_copy_Å": "2.58 to 4.54", "mean_bader_charge_e": -1.37, "work_function_eV": 3.59, "largest_move_of_a_slab_atom_Å": 0.87, "the_last_copy_is_bonded": "N to 1 Nb and 1 Si", "the_last_copy's_wavenumbers_cm-1": "198 332 470 697 794 3478", "structure_Å": "N 11.00 6.17 0.57; H 10.42 6.08 1.41; N 6.82 10.01 0.21; H 7.22 9.74 1.12; N -3.79 8.71 0.70; H -4.29 8.74 1.60; N 0.32 2.79 0.26; H 0.78 2.35 1.07; N 3.56 6.40 0.28; H 3.99 6.10 1.16; N 8.04 7.33 0.05; H 8.06 7.80 0.96; N 4.77 3.67 0.01; H 4.83 4.12 0.93; N 7.56 2.69 0.58; H 7.17 2.68 1.52; N 0.90 7.26 1.19; H 0.33 6.95 1.97"}}, {"copies": 12, "per_nm²": 7.8, "mean_of_all_copies_eV": {"rev-vdW-DF2": -0.67, "r²SCAN+rVV10": -0.68, "optB88-vdW": -0.75, "RPBE": -0.15}, "in_rev-vdW-DF2": {"copies_by_their_bonds": {"N to 2 Nb and 1 Si": 6, "N to 1 Nb and 2 Si": 3, "N to 2 Si": 2, "N to 1 Nb and 1 Si": 1}, "bonds_to_the_slab_Å": {"N–Nb": "2.15 to 2.45", "N–Si": "1.66 to 1.81"}, "to_the_nearest_other_copy_Å": "2.70 to 3.09", "mean_bader_charge_e": -1.39, "work_function_eV": 3.39, "largest_move_of_a_slab_atom_Å": 1.07, "the_last_copy_is_bonded": "N to 2 Nb and 1 Si", "the_last_copy's_wavenumbers_cm-1": "358 432 647 728 900 3372", "structure_Å": "N -0.27 9.87 0.59; H -0.62 9.90 1.55; N -1.82 4.43 1.25; H -2.36 4.22 2.10; N 7.58 2.70 0.58; H 7.24 2.67 1.54; N 12.43 1.57 1.00; H 11.53 1.66 1.48; N -0.81 7.32 1.29; H -1.09 7.94 2.05; N 6.69 9.83 0.24; H 7.02 9.41 1.12; N 10.82 6.38 0.49; H 10.24 6.21 1.32; N 4.43 8.43 0.94; H 3.53 8.44 1.43; N 0.44 2.90 0.21; H 0.90 2.64 1.09; N 8.00 7.28 0.04; H 8.05 7.76 0.94; N 4.78 3.94 0.12; H 4.78 4.37 1.05; N 1.56 0.18 0.04; H 1.61 0.66 0.94"}}, {"copies": 15, "per_nm²": 9.8, "mean_of_all_copies_eV": {"rev-vdW-DF2": -0.63, "r²SCAN+rVV10": -0.65, "optB88-vdW": -0.71, "RPBE": -0.09}, "in_rev-vdW-DF2": {"copies_by_their_bonds": {"N to 2 Nb and 1 Si": 6, "N to 1 Nb and 2 Si": 5, "N to 2 Si": 2, "N to 1 Nb and 1 Si": 2}, "bonds_to_the_slab_Å": {"N–Nb": "2.13 to 2.56", "N–Si": "1.67 to 1.81"}, "to_the_nearest_other_copy_Å": "2.66 to 2.90", "mean_bader_charge_e": -1.4, "work_function_eV": 3.36, "largest_move_of_a_slab_atom_Å": 1.09, "the_last_copy_is_bonded": "N to 2 Nb and 1 Si", "the_last_copy's_wavenumbers_cm-1": "363 436 669 748 907 3366", "structure_Å": "N 3.57 6.27 0.23; H 3.89 5.92 1.14; N -0.32 9.92 0.55; H -0.70 9.91 1.50; N -1.61 4.52 1.28; H -2.34 4.32 1.99; N 7.57 2.79 0.42; H 7.00 2.62 1.25; N 12.50 1.60 1.04; H 11.64 1.63 1.59; N -0.77 7.41 1.30; H -0.99 7.98 2.11; N 6.83 9.86 0.22; H 7.14 9.46 1.12; N 9.35 0.92 1.22; H 8.83 0.74 2.08; N 10.08 3.90 1.31; H 9.44 4.58 1.73; N 10.95 6.42 0.44; H 10.42 6.33 1.32; N 4.49 8.73 0.99; H 3.55 8.80 1.40; N 0.44 2.82 0.23; H 0.86 2.49 1.12; N 8.07 7.26 0.02; H 8.12 7.76 0.92; N 4.84 3.71 0.00; H 4.90 4.20 0.90; N 1.59 0.16 0.02; H 1.65 0.63 0.93"}}, {"copies": 18, "per_nm²": 11.7, "mean_of_all_copies_eV": {"rev-vdW-DF2": -0.55, "r²SCAN+rVV10": -0.58, "optB88-vdW": -0.64, "RPBE": -0.02}, "in_rev-vdW-DF2": {"copies_by_their_bonds": {"N to 2 Nb and 1 Si": 6, "N to 1 Nb and 2 Si": 5, "N to 2 Si": 4, "N to 1 Nb and 1 Si": 3}, "bonds_to_the_slab_Å": {"N–Nb": "2.10 to 2.61", "N–Si": "1.67 to 1.80"}, "to_the_nearest_other_copy_Å": "2.52 to 2.79", "mean_bader_charge_e": -1.4, "work_function_eV": 3.53, "largest_move_of_a_slab_atom_Å": 1.22, "the_last_copy_is_bonded": "N to 1 Nb and 2 Si", "the_last_copy's_wavenumbers_cm-1": "397 519 724 818 1011 3322", "structure_Å": "N 10.40 3.83 1.27; H 10.38 4.31 2.17; N 9.59 0.95 1.24; H 8.85 0.74 1.93; N 1.56 0.18 -0.05; H 1.68 0.75 0.79; N 8.19 7.37 0.03; H 8.22 7.78 0.98; N 4.64 8.79 0.99; H 3.79 8.87 1.56; N 1.33 5.19 1.01; H 0.39 5.29 1.42; N 7.78 2.78 0.43; H 7.28 2.73 1.33; N -3.06 8.66 1.63; H -2.59 9.22 2.35; N 10.97 6.29 0.42; H 10.38 6.24 1.26; N 6.89 0.30 1.30; H 6.28 1.00 1.75; N 6.51 5.15 0.97; H 7.31 4.97 1.59; N -0.30 9.93 0.42; H -0.85 9.86 1.28; N 1.50 8.06 1.22; H 1.04 7.87 2.12; N 4.78 3.62 -0.05; H 4.96 4.16 0.82; N 3.68 6.33 0.20; H 4.08 5.94 1.07; N 6.96 9.86 0.23; H 7.04 9.23 1.05; N 12.70 1.53 1.32; H 11.87 1.54 1.92; N 0.39 2.78 0.17; H 0.67 2.43 1.09"}}, {"copies": 21, "per_nm²": 13.7, "mean_of_all_copies_eV": {"rev-vdW-DF2": -0.52, "r²SCAN+rVV10": -0.56, "optB88-vdW": -0.61, "RPBE": 0.0}, "in_rev-vdW-DF2": {"copies_by_their_bonds": {"N to 1 Nb and 2 Si": 8, "N to 2 Nb and 1 Si": 5, "N to 2 Si": 4, "N to 1 Nb and 1 Si": 3, "N to 1 Si": 1}, "bonds_to_the_slab_Å": {"N–Nb": "2.08 to 2.66", "N–Si": "1.64 to 1.84"}, "to_the_nearest_other_copy_Å": "2.60 to 2.77", "mean_bader_charge_e": -1.42, "work_function_eV": 3.67, "largest_move_of_a_slab_atom_Å": 1.38, "the_last_copy_is_bonded": "N to 2 Nb and 1 Si", "the_last_copy's_wavenumbers_cm-1": "416 455 649 710 1005 3326", "structure_Å": "N -1.37 5.86 2.57; H -1.75 5.98 3.51; N 9.72 0.88 1.15; H 8.97 0.64 1.82; N 7.91 2.78 0.44; H 7.39 2.71 1.33; N -0.86 6.08 -0.06; H -0.16 5.54 0.48; N 6.82 5.27 0.76; H 7.51 4.92 1.44; N 0.39 2.81 0.28; H 0.50 2.26 1.14; N 1.48 5.29 1.37; H 0.74 5.40 2.09; N -1.88 8.33 1.06; H -1.55 8.75 1.94; N 7.09 0.28 1.37; H 6.47 0.93 1.86; N 9.59 9.16 0.84; H 9.36 8.65 1.69; N 7.10 9.68 0.23; H 7.16 8.94 0.94; N 4.93 3.64 0.00; H 5.06 4.20 0.85; N 1.53 8.07 1.20; H 1.15 7.91 2.14; N 1.80 0.19 -0.01; H 1.87 0.73 0.87; N 2.74 2.66 1.38; H 3.23 3.03 2.20; N 3.78 6.34 0.23; H 4.21 5.99 1.10; N 4.69 8.79 0.98; H 3.92 8.89 1.64; N -0.01 10.09 0.27; H -0.52 10.16 1.16; N 10.54 3.74 1.34; H 11.04 3.93 2.21; N 12.82 1.27 1.25; H 12.04 1.25 1.91; N 10.74 6.28 0.51; H 10.08 5.91 1.21"}}, {"copies": 25, "per_nm²": 16.3, "mean_of_all_copies_eV": {"rev-vdW-DF2": -0.38, "r²SCAN+rVV10": -0.42, "optB88-vdW": -0.48, "RPBE": 0.16}, "in_rev-vdW-DF2": {"copies_by_their_bonds": {"N to 1 Nb and 2 Si": 7, "N to 2 Si": 6, "N to 2 Nb and 1 Si": 6, "N to 1 Nb and 1 Si": 3, "N to 1 Si": 2, "N to 2 Nb and 2 Si": 1}, "bonds_to_the_slab_Å": {"N–Nb": "2.05 to 2.60", "N–Si": "1.63 to 1.85"}, "to_the_nearest_other_copy_Å": "2.40 to 2.84", "mean_bader_charge_e": -1.41, "work_function_eV": 3.98, "largest_move_of_a_slab_atom_Å": 1.44, "the_last_copy_is_bonded": "N to 2 Si", "the_last_copy's_wavenumbers_cm-1": "306 461 602 656 963 3389", "structure_Å": "N 0.43 2.68 0.23; H 0.50 2.15 1.11; N 5.56 1.52 1.39; H 5.80 1.99 2.27; N 4.82 3.75 -0.12; H 5.06 4.28 0.74; N 1.74 0.11 -0.07; H 1.86 0.71 0.77; N 1.35 4.92 1.43; H 0.61 4.86 2.14; N 3.41 6.31 0.43; H 3.87 5.96 1.27; N -0.24 10.02 0.46; H -1.00 10.09 1.13; N 9.48 9.62 1.39; H 9.66 9.86 2.37; N -2.15 8.29 1.19; H -1.74 8.69 2.05; N 7.99 2.79 0.28; H 7.37 2.58 1.08; N 2.02 9.82 2.56; H 1.75 10.07 3.51; N 6.92 4.94 1.04; H 7.76 4.55 1.48; N -1.11 5.91 0.00; H -0.45 5.35 0.57; N 12.71 1.51 1.35; H 11.97 1.63 2.04; N 0.84 7.64 1.24; H 1.23 8.30 1.97; N 5.90 7.24 0.13; H 6.00 7.62 1.08; N 2.30 10.03 -0.08; H 3.08 9.55 0.45; N -2.02 5.64 2.68; H -1.71 6.04 3.57; N 9.47 0.89 1.18; H 8.89 0.68 2.01; N 10.63 3.70 1.29; H 10.98 4.18 2.14; N 4.39 8.91 0.96; H 3.77 9.02 1.79; N 10.64 6.21 0.42; H 9.86 6.01 1.05; N 7.02 9.83 0.31; H 7.13 9.19 1.11; N 8.33 7.38 -0.11; H 8.49 7.89 0.78; N 2.87 2.52 1.35; H 3.04 2.83 2.32"}}, {"copies": 27, "per_nm²": 17.6, "mean_of_all_copies_eV": {"rev-vdW-DF2": -0.26, "r²SCAN+rVV10": -0.3, "optB88-vdW": -0.34, "RPBE": 0.3}, "in_rev-vdW-DF2": {"copies_by_their_bonds": {"N to 1 Nb and 2 Si": 9, "N to 2 Nb and 1 Si": 6, "N to 2 Nb and 2 Si": 3, "N to 1 Si": 3, "N to 2 Si": 3, "N to 1 Nb and 1 Si": 3}, "bonds_to_the_slab_Å": {"N–Nb": "2.07 to 2.63", "N–Si": "1.63 to 1.93"}, "to_the_nearest_other_copy_Å": "2.48 to 2.72", "mean_bader_charge_e": -1.4, "work_function_eV": 4.41, "largest_move_of_a_slab_atom_Å": 1.62, "the_last_copy_is_bonded": "N to 1 Nb and 2 Si", "the_last_copy's_wavenumbers_cm-1": "301 511 753 881 1120 3350", "structure_Å": "N 1.80 10.12 -0.02; H 2.22 9.51 0.69; N -1.50 6.59 0.01; H -1.25 5.91 0.76; N 9.63 3.04 0.02; H 9.85 2.35 0.77; N 3.18 6.10 0.31; H 3.67 5.77 1.15; N -0.04 2.55 0.27; H 0.44 2.24 1.13; N 6.44 9.67 0.27; H 6.92 9.37 1.13; N 8.13 7.51 -0.09; H 8.15 7.90 0.87; N 4.91 3.94 -0.08; H 4.92 4.32 0.88; N 1.68 0.40 -0.09; H 1.68 0.78 0.87; N 9.24 3.59 2.65; H 9.16 4.05 3.56; N 1.35 10.51 2.57; H 1.15 10.88 3.50; N -2.31 7.34 2.73; H -1.56 7.04 3.35; N 0.77 4.99 0.96; H -0.11 4.94 1.48; N 11.86 1.44 0.92; H 11.01 1.40 1.49; N 3.99 8.58 0.93; H 3.26 8.54 1.64; N 12.23 4.28 1.30; H 11.58 4.27 2.10; N 9.01 0.71 1.26; H 8.44 0.75 2.11; N 0.96 7.80 1.29; H 1.02 8.53 2.03; N 10.62 8.36 0.74; H 10.02 8.24 1.57; N 7.41 4.77 0.77; H 6.78 4.62 1.56; N 4.20 1.19 0.78; H 3.55 1.03 1.55; N -1.13 9.30 0.66; H -0.58 9.66 1.47; N 10.01 5.74 0.68; H 10.56 6.11 1.48; N 6.78 2.12 0.71; H 7.35 2.47 1.50; N 8.96 10.53 0.21; H 9.06 10.99 1.12; N 5.72 6.93 0.24; H 5.84 7.41 1.14; N 2.51 3.36 0.23; H 2.61 3.83 1.14"}}], "denser_layers": "With 28 copies PET-MAD's relaxations left no such layer: two copies came within bonding distance (31 starts); one of the slab's atoms left its site (1 start). DFT didn't try that count. So the last row is where the search ended, and a real layer may saturate before or after it.", "unevenness": "In rev-vdW-DF2 these counts lie above patches of a thinner and a denser layer: 18 (0.31 eV a cell). Either the copies gather into islands, or the denser layer rebuilds the face, or the cell or the search missed a lower arrangement.", "doubts": ["Some of these results are doubtful; see the notes after them."], "notes_on_the_results": {"doubts": ["With 3, 6, 9, 12, 15, 18, 21, 25, 27 in the cell, atoms of the slab move by up to 1.6 Å, which the listed structures don't show. So those energies include a lifting of atoms or a rebuilding of the face, which wasn't searched for itself. They can lie several eV a cell above the lowest, so no further copy's energy is listed between such a row and the next."]}, "run_times": ["a search for a fragment's layers with the learned potential PET-MAD (147 atoms): 4,167 s on 16 vCPUs (AMD EPYC).", "anneals by molecular dynamics, and relaxations with a learned potential, and not DFT, 10 runs (89 to 141 atoms): 89 to 123 s each on one shared H100.", "relaxations with a learned potential, and not DFT, 10 runs (89 to 141 atoms): 1 to 3 s each on one shared H100.", "rev-vdW-DF2 relaxation of a slab in our DFT code, 37 runs (87 to 141 atoms): 33 to 426 s each on 16 vCPUs (AMD EPYC, Intel Xeon).", "rev-vdW-DF2 single point on a slab in our DFT code, with a search for lower electronic states, 12 runs (87 to 141 atoms): 16 to 397 s each on 16 vCPUs (AMD EPYC).", "r²SCAN+rVV10 single point on a slab in our DFT code, with a search for lower electronic states, 11 runs (87 to 141 atoms): 89 to 253 s each on 16 vCPUs (AMD EPYC).", "optB88-vdW single point on a slab in our DFT code, with a search for lower electronic states, 11 runs (87 to 141 atoms): 48 to 98 s each on 16 vCPUs (AMD EPYC).", "RPBE single point on a slab in our DFT code, with a search for lower electronic states, 11 runs (87 to 141 atoms): 24 to 70 s each on 16 vCPUs (AMD EPYC, Intel Xeon).", "rev-vdW-DF2 force constants of an adsorbate by finite differences in our DFT code, 10 runs (89 to 141 atoms): 217 to 367 s each on 16 vCPUs (AMD EPYC)."]}